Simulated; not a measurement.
{"formula": "HfZrRh2Sb2", "space_group": "R3m", "property": "band gap", "method": {"name": "HSE06, without phonons or spin–orbit coupling, but for the values that name the coupling", "program": "dft"}, "notes": ["The change that spin–orbit coupling makes to the gap is from HSE06 made self-consistent with it.", "Coordinates of k are in the reciprocal axes of the conventional cell."], "structure": {"cell": {"a": 4.441, "c": 21.761}, "sites": [["Hf", "3a", 0, 0, 0], ["Zr", "3a", 0, 0, 0.4999], ["Rh", "3a", 0, 0, 0.1245], ["Rh", "3a", 0, 0, 0.6254], ["Sb", "3a", 0, 0, 0.2504], ["Sb", "3a", 0, 0, 0.7496]], "relaxed_in": "r²SCAN", "starting_structure": "a calculated one from the Alexandria database"}, "values": {"band_gap_eV": 1.5, "gap_type": "indirect", "valence_top_at": "Γ", "conduction_bottom_at": "zone-boundary point k = (0, 0.5, 1)", "least_direct_gap_eV": 2.09, "least_direct_gap_at": "zone-boundary point k = (0, 0.5, 1)", "band_gap_with_spin_orbit_eV": 1.46, "least_direct_gap_with_spin_orbit_eV": 2.07}, "ground_state": {"method": "r²SCAN", "program": "dft", "energy_above_hull_meV_per_atom": 0, "band_gap_eV": 1.26, "band_gap_with_spin_orbit_eV": 1.23, "magnetic_order": "none"}, "notes_on_the_results": {"on_the_method": {"known_error": "In our tests on 13 compounds of Ru, Rh or Os without moments, to which it gave under 2.3 eV, HSE06's gap was always wider than the measured one, by 0.35 eV on average."}}, "run_times": {"this_property": ["HSE06 single point with band energies (6 atoms, 108 k-points, bands at 2 k-points): 23 s on 16 vCPUs (AMD EPYC).", "HSE06 single point (6 atoms, 32 k-points): 9 s on 16 vCPUs (AMD EPYC).", "HSE06+SOC single point (6 atoms, 32 k-points): 39 s on 16 vCPUs (AMD EPYC).", "Together these used 19 vCPU-minutes."]}}